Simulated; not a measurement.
{"property": "XPS core-level shifts at a defect", "host": "rutile SnO₂", "formula": "SnO2", "space_group": "P4_2/mnm", "defect": "Ca on a site of Sn", "symbol": "Ca_Sn(-2)", "charge": -2, "series": ["Core-level shifts of the host's atoms around a guest on a site of Sn in rutile SnO₂"], "method": "Every value is calculated by DFT, and not measured, in the plane-wave PAW program VASP 6.6.1. The cell has 120 sites, on a lattice from r²SCAN in our DFT code, with one mean-value k-point, a cutoff of 410 eV and the PAW files Ca_sv, O and Sn_d. The start is the lowest state of this charge in an earlier search of many sites, shapes and spins, in r²SCAN and HSE06. Its relaxation is in the meta-GGA r²SCAN, as a closed shell. That state's bonds, charges and core levels are used to choose at most three atoms, within 5.5 Å of the defect. On that structure, r²SCAN, the screened hybrid HSE06 and the GGA PBEsol give each one's binding energy as the difference of two total energies (ΔSCF), without and with a whole core hole. Its electron leaves the cell, the valence electrons relax, and the atoms and the other core electrons are held. The hole has no spin, and there is no spin–orbit coupling. Such an energy holds a constant of the PAW file, so only its shift is given, from a reference in the same supercell. Our own code aligns each cell with the perfect one by its far atoms' core levels, and takes out the potential of a charged defect's images, as Kumagai and Oba's point charges (Phys. Rev. B 89, 195205) in the crystal's calculated static permittivity. Bader charges are from critic2, with the smooth valence density summed in the whole density's basins, so they can differ from all-electron ones. The warm-ups start from neutral atoms' density, which in a charged cell draws a harmless warning from VASP's mixer (BRMIX).", "definitions": "A positive shift is to a higher binding energy. It's that between two peaks of one sample, with one Fermi level, in the limit of few defects. A defect that moves the Fermi level also moves all the peaks together, which isn't counted. A charged defect's own potential is counted, with no screening by free carriers or by a nearby defect of the other sign. The initial-state part is from the Kohn–Sham core level in the ground state, and the screening part is the rest, which is negative where the electrons screen the hole better than at the reference. The final state is the one that an SCF with a closed shell reached, and there are no satellites, widths or intensities. Few atoms lie beside a dilute defect, so a shift doesn't show that its peak could be seen. A small v is a vacancy.", "lab_check": "This method missed its lab check, whose mark was a mean miss of 25%. On 36 shifts of a host's atom with one or two known bonds changed, r²SCAN's mean miss was 0.63 eV, or 56% of the measured shifts' mean size (59% in HSE06 and 52% in PBEsol). Of the 34 that were measured at 0.3 eV or more, it gave 33 the right sign and 1 almost no shift, but it gave the smaller shift of Si–H in silicon the wrong sign. All are lines of O, C, Si, Ge or As, so no metal's line was checked, and none was measured at a lone defect in a bulk crystal. They are of the same bond at a surface, at an interface or in a film, where its strain, screening and charge differ. Our shift was too large in 13 of the 14 where our defect was charged (mostly O–H), and too small in 15 of the 22 where it was neutral. On 6 shifts between two forms of a guest, mostly in heavily doped or implanted samples, r²SCAN's mean miss was 2.55 eV (89%), with every sign right. Most of that miss is from two shifts in SiO₂ between forms of opposite charge, which it made about 2.5 times too large.", "known_error": "In our tests in r²SCAN, a cell about twice as large moved 35 shifts at 16 charged defects by a mean 0.02 eV (1.5% of their mean size) and at most 0.08, and 12 shifts at 6 neutral ones by a mean 0.04 eV (6%) and at most 0.15, at a deep defect in silicon. A cutoff of 600 eV with harder PAW files for the light elements moved 20 shifts by a mean 0.01 eV (0.7%). Like atoms' core levels in the perfect cells differ by up to 0.04 eV, and mostly by under 0.01, so a shift of under 0.1 eV means little. Searching 61 defects again, with three times the random moves, found a lower state at 7 of their 183 stable charges (4%).", "notes": ["Ca's own line isn't given, as this defect is the reference for Ca's other forms in this crystal."], "lines": [{"line": "O 1s", "atom": "O5", "which": "the O whose bonds the defect changes most, or one of several such, which is on or near a site of its own, 2.2 Å from the nearest part of the defect", "neighbours_in_r²SCAN": "2 Sn at 1.97 to 1.99 Å and 1 Ca at 2.25 Å", "Bader_charge_in_r²SCAN_e": -1.31, "against": "the line of O in the perfect crystal", "shift_eV": {"r²SCAN": -1.62, "HSE06": -1.64, "PBEsol": -1.53}, "agreement_between_methods": "The three methods agree on the sign. They span 0.11 eV, or 7% of their mean size.", "parts_in_r²SCAN_eV": {"initial_state": -1.79, "screening": 0.17}, "alignment_and_images_included_in_r²SCAN_eV": -0.7, "reference_sites_in_r²SCAN": [{"neighbours": "3 Sn at 2.06 to 2.07 Å", "Bader_charge_e": -1.29}]}, {"line": "Sn 3d", "atom": "Sn9", "which": "of the Sn at and around the defect, the one with the largest initial-state shift, which is on or near a site of its own, 3.2 Å from the nearest part of the defect", "neighbours_in_r²SCAN": "6 O at 1.99 to 2.09 Å", "Bader_charge_in_r²SCAN_e": 2.58, "against": "the line of Sn in the perfect crystal", "shift_eV": {"r²SCAN": -1.03, "HSE06": -1.04, "PBEsol": -0.97}, "agreement_between_methods": "The three methods agree on the sign. They span 0.07 eV, or 7% of their mean size.", "parts_in_r²SCAN_eV": {"initial_state": -1.05, "screening": 0.02}, "alignment_and_images_included_in_r²SCAN_eV": -0.68, "reference_sites_in_r²SCAN": [{"neighbours": "6 O at 2.06 to 2.07 Å", "Bader_charge_e": 2.58}]}], "structure_in_r²SCAN": {"shape": "One Ca lies on a 6-fold site of Sn, with 6 O at 2.20 to 2.25 Å.", "largest_force_eV_per_Å": 0.02, "triplet_above_the_closed_shell_at_this_structure_and_k_point_eV": 2.6, "nearest_and_most_shifted_atoms": {"columns": "atom, x, y and z (Å from the defect's middle), Bader charge (e), and initial-state shift (eV; O 1s and Sn 3d) from its own site in the perfect crystal, or for one of the defect's own atoms from its reference", "rows": ["Ca1 0.000 0.000 0.000 +1.57 –", "O2 1.559 1.553 0.000 -1.29 -1.61", "O3 -1.565 -1.548 0.000 -1.29 -1.62", "O4 0.973 -0.980 -1.771 -1.31 -1.79", "O5 0.974 -0.979 1.772 -1.31 -1.79", "O6 -0.978 0.982 1.769 -1.31 -1.79", "O7 -0.980 0.981 -1.769 -1.31 -1.79", "Sn8 -0.003 0.002 3.201 +2.58 -1.05", "Sn9 -0.003 0.002 -3.200 +2.58 -1.05", "O10 1.452 -3.300 0.000 -1.30 -0.63", "O11 3.301 -1.454 0.000 -1.30 -0.60", "O12 -1.457 3.304 0.000 -1.30 -0.63", "O13 -3.307 1.459 0.000 -1.30 -0.61", "Sn14 2.366 -2.363 1.616 +2.57 -0.75", "Sn15 2.365 -2.363 -1.616 +2.57 -0.75", "Sn16 -2.370 2.367 1.616 +2.57 -0.75"]}, "primitive_cell_Å": ["0.0000 0.0000 3.2007", "4.7596 0.0000 0.0000", "0.0000 4.7596 0.0000"], "supercell_matrix": [[-2, 2, -1], [2, -1, -2], [-2, -2, 1]], "nearest_image_Å": 12.4}, "run_times": ["r²SCAN relaxation in VASP, with core levels and a triplet's single point (120 atoms): 598 s on 16 vCPUs (AMD EPYC).", "r²SCAN relaxation of the perfect cell in VASP, with core levels (120 atoms): 275 s on 16 vCPUs (AMD EPYC).", "r²SCAN single point in VASP, and its Bader charges in critic2, 2 runs (120 atoms): 169 to 183 s each on 16 vCPUs (AMD EPYC, Intel Xeon).", "r²SCAN single points without a core hole and with each, in VASP, from a semilocal warm-up, 3 runs (120 atoms): 376 to 580 s each on 16 vCPUs (AMD EPYC).", "HSE06 single point without a core hole, in VASP, from a semilocal warm-up, 2 runs (120 atoms): 693 to 843 s each on 16 vCPUs (AMD EPYC).", "HSE06 single point with a core hole, in VASP, from a semilocal warm-up, 4 runs (120 atoms): 681 to 1,626 s each on 16 vCPUs (AMD EPYC, Intel Xeon).", "PBEsol single points without a core hole and with each, in VASP, from a semilocal warm-up, 3 runs (120 atoms): 220 to 442 s each on 16 vCPUs (AMD EPYC).", "PBEsol single point without a core hole, in VASP, from a semilocal warm-up (120 atoms): 95 s on 16 vCPUs (Intel Xeon)."]}